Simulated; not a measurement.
{"title": "A matched pair for the selective deposition of P-doped Si: PH₂(tBu), with no inhibitor, on H-terminated Si(110) and on SiO₂", "precursor": "PH₂(tBu) [(tert-butyl)phosphine]", "series": ["Selective deposition: PH₂(tBu) [(tert-butyl)phosphine], with no inhibitor, on two surfaces. The first is each member in turn, and the second is amorphous SiO₂ with 4.1 OH per nm²", "Selective deposition: each precursor, with no inhibitor, on two surfaces. The first is Si(110), with one H on each top Si atom, and the second is amorphous SiO₂ with 4.1 OH per nm²"], "method": "Plane-wave PAW DFT, on periodic slabs. Learned potentials quenched any glass and proposed the poses and paths, and r²SCAN+rVV10 refined the lowest, so it gives the structures, bond lengths and charges. The other functionals' energies are single points on those structures, with hybrids only where the slab has a gap. A lower pose or path may exist, and only a few sorts of first reaction were searched.", "known_errors": "Such calculations failed our test of whether they predict a measured selectivity. A kinetic rule, which we fixed beforehand, turned their energies into a call of growth on one surface, on the other, or with no selectivity. It was right for 22 of 50 published cases (44%), where always saying “no selectivity” is right for 25. Of the 25 selective cases it got 6 and had 3 backwards, and it called 9 of the other 25 selective. Where all the functionals agreed it was right for 19 of 38. On 24 further cases it got 11, as does that same guess. This tests the slabs, the energies and that rule together, and says nothing of any one energy's accuracy. The simpler comparisons of rates that are given here weren't tested themselves, and neither they nor the methods' agreement should be read as a forecast of whether or where a film grows. Each surface is one small, ideal patch, which is taken to stay as it is. A rate is that of the most reactive site that was found, however scarce, so a face with few such sites can seem as reactive as one with many. Steps, grain boundaries, dirt, later reactions, the precursor's decomposition in the gas and the growth of nuclei are left out, so a ratio of first steps' rates isn't a film's selectivity. This method's transition states missed our check against measurements: r²SCAN+rVV10 put 18 of 19, mostly of small molecules on silicon and metals, lower against the gas than experiments do, and was off by 0.38 eV on average (76% of their mean size, or 3.7 decades in a rate at 250 °C), and rev-vdW-DF2 by 0.30 eV (59%). A second check judged r²SCAN+rVV10's mean errors by pass marks that we fixed beforehand. Its measurements are mostly of small molecules, and its desorptions mostly of weakly bound ones, near 200 K. The 55 free-energy barriers to desorption from metals were 22% off, mostly too high, which passes, but is no better than guessing one value for all (rev-vdW-DF2 was 30% off, mostly too low, and misses). Without Au and Ag r²SCAN+rVV10's error is 32%, which would miss. The 31 on bare oxides and graphite were 18% off, which passes (rev-vdW-DF2 was 29% off, and misses). The 20 prefactors of desorption were 1.5 decades off, mostly too high, which only just passes, but is no better than guessing one value for all. The 16 free-energy barriers to a first reaction on metals were 26% off, mostly too low, which misses (rev-vdW-DF2 was 26% off, mostly too low, and misses). The 14 free-energy barriers to a layer's decomposition on metals were 51% off, mostly too high, which misses, and is no better than guessing one value for all (rev-vdW-DF2 was 50% off, and misses). The worst was four times too high, in a perfect layer that left its fragments no free site, and 3 more layers gave no value. The 10 chances that a precursor reacts at a collision were 4.2 decades off, too high in 8, which misses, and is no better than guessing one value for all (rev-vdW-DF2 was 4.0 decades off, too high in 8, and misses). About half of those references are our estimates from the dose that saturates a face, whereas the calculation is for its best site. The 12 chances that H₂ or CH₄ reacts at a collision with a metal were 1.6 decades off, too high in 12, which passes (rev-vdW-DF2 was 1.0 decades off, too high in 10, and passes). The 43 full layers' densities were 27% off, which misses. On metals the outcome was right for 42 of 43 molecules that react on heating, and 18 of 27 that leave whole, which misses. Another 5 of its slowest cases hadn't ended. No rate was checked for a precursor of Mo, Ru or Hf, on a native oxide, or for any precursor on a layer. The SiO₂ slab isn't in its lowest form. The values here count from the slab as it was prepared, unless they say otherwise.", "definitions": "Energies are electronic ones, in eV, with no zero-point term. A binding energy, a top and a reaction energy count from the surface and the molecule apart, and are negative where they lie lower. A reaction's top is its highest saddle, or what stands in for one, and its products may lie higher still. Its barrier is that top above the whole molecule's bound state, as it's given. No barrier was searched between that state and the gas or a path's start, so the desorption barrier is taken as the binding's size. A reaction's values are those of the site where its path was followed, and its product may lie lower at another. A table of the fastest reaction's rates takes each method's own fastest at each temperature. A star marks what is bound to the surface, and ·H a molecule or ligand that has taken up a hydrogen.", "rates": {"about": "Rates are by transition-state theory, from each named method's energies on r²SCAN+rVV10's structures, with a value for each temperature. The spread is the range of the methods' logarithms. rev-vdW-DF2 and optB88-vdW are close kin, so their agreement shows little. Gases are ideal, with their translation, rigid rotation, symmetry number and spin. Calculated vibrations are r²SCAN+rVV10's harmonic ones, of the whole molecule and of the surface's light atoms that it engages. A small imaginary one counts as real, and any under 50 cm⁻¹ is raised to that. Estimated vibrations come from a rule of ours, which turns a gas's rigid motions into soft vibrations and is fitted to calculated ones, so their prefactors are only typical ones. On 919 calculated states, most of them outside that fit, it misses the free energy's thermal part by 12% on average (about 13-fold in a rate at 280 °C), and by far more with bulky ligands, so it's shifted to match a like calculated state where there is one. Every site is taken to cover 0.2 nm², to match the calculated one, to ignore its neighbours and to trap each molecule that strikes it while it's empty. Desorption follows from that by detailed balance. “At once” marks a constant over kT/h, about 10¹³ s⁻¹, where this theory fails and no spread is given. A reaction's rate is how fast an unreacted site is converted for good, if that were its only reaction. A product can fall back until its by-product leaves, or until a further step uses it up, which is assumed to take a second. Only the time that a site spends unreacted is counted, so a rate can exceed that step's. The rate includes the wait for a molecule, so it can't exceed the collisions, and methods that all reach that limit may still differ on the barrier. Tunnelling, other conformers and a weakly bound molecule's free gliding are left out, so the spread isn't the whole error. These are single steps on an ideal face, and not rates of growth.", "celsius": [400, 500, 600], "pressures_Pa": {"precursor": 10}}, "surfaces": {"H-terminated Si(110)": {"is": "Si(110), with one H on each top Si atom", "slab's_band_edges_from_the_vacuum_eV": {"r²SCAN+rVV10": {"highest_filled": -5.3, "lowest_empty": -3.23}, "HSE06-D3(BJ)": {"highest_filled": -5.52, "lowest_empty": -3.02}}}, "SiO₂": {"is": "amorphous SiO₂ with 4.1 OH per nm²", "note": "This is one patch of 1.5 nm² of one glass, whose sites differ from each other and from other patches'. It has strained small rings, and hollows about 5 Å deep.", "slab's_band_edges_from_the_vacuum_eV": {"r²SCAN+rVV10": {"highest_filled": -8.15, "lowest_empty": -1.93}, "HSE06-D3(BJ)": {"highest_filled": -9.09, "lowest_empty": -1.75}}}}, "precursor_on_the_clean_surfaces": {"H-terminated Si(110)": {"cell": "1.25 nm², 84 atoms before the gas, 2×2 k-points and 510 eV", "whole_molecule": {"held_by": "no bond or hydrogen bond, going by distances", "shortest_distances_Å": {"its P to the face's Si": 3.79}, "binding_energy_eV": {"r²SCAN+rVV10": -0.29, "rev-vdW-DF2": -0.31, "optB88-vdW": -0.42, "HSE06-D3(BJ)": -0.39, "ωB97M-V": -0.37, "spread": "0.13 eV (45%)"}, "vibrations": "calculated", "desorption": {"log10_rate_constant_per_second": {"r²SCAN+rVV10": ["at once", "at once", "at once"], "rev-vdW-DF2": ["at once", "at once", "at once"], "optB88-vdW": ["at once", "at once", "at once"], "HSE06-D3(BJ)": ["at once", "at once", "at once"], "ωB97M-V": ["at once", "at once", "at once"]}}}, "fastest_reaction_by_r²SCAN+rVV10_at_500_C": {"equation": "Si–H* + PH₂(tBu) → Si–PH(tBu)* + H₂", "sort": "exchange of its H with the face's Si–H", "lengths_at_its_top_Å": {"Si–H, parting": 1.8, "P–H, parting": 1.57, "H–H, forming": 1.14, "P–Si, forming": 2.38}, "barrier_eV": {"r²SCAN+rVV10": 1.92, "rev-vdW-DF2": 1.87, "optB88-vdW": 1.99, "HSE06-D3(BJ)": 1.91, "ωB97M-V": 2.36, "spread": "0.49 eV (26%)"}, "top_eV": {"r²SCAN+rVV10": 1.63, "rev-vdW-DF2": 1.56, "optB88-vdW": 1.57, "HSE06-D3(BJ)": 1.53, "ωB97M-V": 1.99, "spread": "0.46 eV (28%)"}, "reaction_energy_with_the_by_product_in_the_gas_eV": {"r²SCAN+rVV10": -0.22, "rev-vdW-DF2": -0.26, "optB88-vdW": -0.34, "HSE06-D3(BJ)": -0.36, "ωB97M-V": -0.19, "spread": "0.17 eV (77%)"}, "desorption_barrier_of_the_by_product_eV": {"r²SCAN+rVV10": 0.05, "rev-vdW-DF2": 0.06, "optB88-vdW": 0.08, "HSE06-D3(BJ)": 0.08, "ωB97M-V": 0.07, "spread": "0.03 eV"}, "vibrations": "calculated and estimated"}, "other_reactions": [{"equation": "PH₂(tBu) → PH(tBu)* + H*, opening one of the face's Si–Si bonds", "r²SCAN+rVV10": {"top_eV": 1.29, "reaction_energy_eV": 0.14}, "notes_on_the_results": {"doubts": ["At 500 °C its product mostly falls back."]}}, {"equation": "Si–H* + PH₂(tBu) → Si–PH₂* + isobutane", "doubts": ["Some of these results are doubtful; see the notes after them."], "r²SCAN+rVV10": {"reaction_energy_with_the_by_product_in_the_gas_eV": -0.66}, "notes_on_the_results": {"doubts": ["Its top is a constrained structure, and no saddle."]}}]}, "SiO₂": {"cell": "1.45 nm², 101 atoms before the gas, 1×1 k-points and 540 eV", "whole_molecule": {"held_by": "1 hydrogen bond between its P and the face's H", "shortest_distances_Å": {"its P to the face's H": 2.24}, "bader_charge_of_the_bound_molecule_e": 0.1, "binding_energy_eV": {"r²SCAN+rVV10": -0.85, "rev-vdW-DF2": -0.81, "optB88-vdW": -1.03, "HSE06-D3(BJ)": -0.98, "ωB97M-V": -0.84, "spread": "0.22 eV (26%)"}, "vibrations": "calculated", "desorption": {"log10_rate_constant_per_second": {"r²SCAN+rVV10": [11.2, 11.9, 12.4], "rev-vdW-DF2": [11.5, 12.1, 12.6], "optB88-vdW": [9.8, 10.7, 11.3], "HSE06-D3(BJ)": [10.2, 11.0, 11.6], "ωB97M-V": [11.3, 11.9, 12.4], "spread": [1.7, 1.4, 1.3]}}}, "fastest_reaction_by_r²SCAN+rVV10_at_500_C": {"equation": "O–H* + PH₂(tBu) → O–PH(tBu)* + H₂", "sort": "exchange of its H with the face's O–H", "lengths_at_its_top_Å": {"O–H, parting": 1.17, "P–H, parting": 1.74, "H–H, forming": 1.06, "P–O, forming": 2.0}, "barrier_eV": {"r²SCAN+rVV10": 2.81, "rev-vdW-DF2": 2.65, "optB88-vdW": 2.74, "HSE06-D3(BJ)": 2.92, "ωB97M-V": 3.02, "spread": "0.37 eV (13%)"}, "top_eV": {"r²SCAN+rVV10": 1.96, "rev-vdW-DF2": 1.84, "optB88-vdW": 1.7, "HSE06-D3(BJ)": 1.94, "ωB97M-V": 2.18, "spread": "0.48 eV (24%)"}, "reaction_energy_with_the_by_product_in_the_gas_eV": {"r²SCAN+rVV10": -0.39, "rev-vdW-DF2": -0.42, "optB88-vdW": -0.6, "HSE06-D3(BJ)": -0.42, "ωB97M-V": -0.38, "spread": "0.22 eV (56%)"}, "desorption_barrier_of_the_by_product_eV": {"r²SCAN+rVV10": 0.07, "rev-vdW-DF2": 0.05, "optB88-vdW": 0.08, "HSE06-D3(BJ)": 0.07, "ωB97M-V": 0.07, "spread": "0.03 eV"}, "vibrations": "calculated and estimated"}, "other_reactions": [{"equation": "O–H* + PH₂(tBu) → O–PH₂* + isobutane", "r²SCAN+rVV10": {"reaction_energy_with_the_by_product_in_the_gas_eV": -0.38}, "notes_on_the_results": {"doubts": ["No path was found."]}}, {"equation": "PH₂(tBu) → C₄H₁₀P* + H*, by P–H scission, with the H going to the face's O, opening one of the face's Si–O bonds", "doubts": ["Some of these results are doubtful; see the notes after them."], "r²SCAN+rVV10": {"top_eV": 1.64, "reaction_energy_eV": 0.43}, "notes_on_the_results": {"doubts": ["At 500 °C its product mostly falls back.", "Another proposed path, which might be lower, came to nothing in DFT.", "A path with a saddle 0.29 eV lower was passed over, for its poorer product or its other stages."]}}]}}, "comparison": {"about": "These are calculated steps on ideal slabs, and no forecast of whether or where a film grows, even where the methods agree. A rule that we built on such steps called 22 of 50 published cases of selective deposition rightly (44%), where always saying “no selectivity” gets 25. What follows comes from the same states as the rates above. The precursor's uptake is how often an empty site gains it for at least a second. Where the bound molecule stays that long, every collision is assumed to count, less any that a calculated saddle before that state turns back. Otherwise it's the collisions times the chance of its likeliest reaction that leaves its central atom there. It has a range where a product can fall back or carry that atom off, or where the whole molecule, if it ignored its neighbours, would fill most sites but leaves within a second, as the further step that uses that state up takes a second or no time. Where r²SCAN+rVV10 has a by-product leave within that second, its calculated exit is the further step, and gives no range.", "log10_of_the_precursor's_uptake_on_H-terminated Si(110)_over_that_on_SiO₂": {"r²SCAN+rVV10": ["2.4 to 6.3", "2.3 to 5.6", "2.2 to 5.1"], "rev-vdW-DF2": ["2.3 to 5.9", "2.2 to 5.3", "2.1 to 4.8"], "optB88-vdW": ["1.7 to 5.3", "1.7 to 4.8", "2.6 to 4.4"], "HSE06-D3(BJ)": ["2.6 to 7.5", "2.5 to 6.7", "2.4 to 6.1"], "ωB97M-V": ["2.5 to 6.3", "1.4 to 5.6", "1.4 to 5.1"], "spread": [2.2, 1.9, 1.7]}, "at_500_C": "By r²SCAN+rVV10, on H-terminated Si(110) the precursor is taken up by reacting (Si–H* + PH₂(tBu) → Si–PH(tBu)* + H₂), at under 10^-10 s⁻¹, or at about 10^-9 s⁻¹ if the product of another path (PH₂(tBu) → PH(tBu)* + H*, opening one of the face's Si–Si bonds), which can fall back, is used up at once. On H-terminated Si(110) every H is taken to stay, but some may leave as H₂ at this temperature, and the uptake at the freed atoms, which is left out, could be far faster and so overturn any lead of the other face's. On SiO₂ the precursor is taken up by reacting (O–H* + PH₂(tBu) → O–PH(tBu)* + H₂), at under 10^-10 s⁻¹. On SiO₂ a reaction whose path wasn't found could be faster. Its calculated uptake is at least tenfold faster on H-terminated Si(110) by all 5 methods. It's under 10^-4 s⁻¹ on both by all 5 methods."}, "run_times": {"about": "Measured hours of all the calculations that this pair draws on, most of which other records share. A card is a GPU.", "programs": ["dft", "dft", "PET-MAD-S 1.6.0", "simple-dftd3 1.7"], "r²SCAN+rVV10": {"core_hours": 220.44}, "rev-vdW-DF2": {"core_hours": 7.19}, "optB88-vdW": {"core_hours": 11.31}, "HSE06-D3(BJ)": {"core_hours": 44.08}, "ωB97M-V": {"core_hours": 161.17, "card_hours": 0.01}, "searches, and other runs": {"core_hours": 232.98, "card_hours": 0.26}}}